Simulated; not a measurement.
{"material": "amorphous Hf₅₃Si₂₄Al₂₃ oxide", "nominal_atomic_percent": {"Al": 7.97, "Hf": 18.37, "O": 65.34, "Si": 8.32}, "how_its_cells_were_made": "The learned potential PET-MAD-S 1.6 cooled 6 melts of about 99 atoms (starting temperature 4300 to 4500 K) at 95 to 99 K/ps, with its pressure corrected to DFT's, to 45% of their starting temperature, and then to 300 K in a few ps. VASP, in r²SCAN+rVV10 without spin, then relaxed each glass's atoms and volume at 0 K. Springs kept the hot anions from pairing. So fast a quench leaves more disorder than a real glass has, and the composition may really crystallise or unmix.", "cell": "Number 1 of 6. One cell's values scatter about the glass's.", "atoms_in_the_cell": {"Al": 8, "Hf": 18, "O": 64, "Si": 8}, "structure": {"method": "A learned potential's quench, last relaxed in r²SCAN+rVV10 by our DFT code.", "cubic_cell_side_angstrom": 10.733, "positions_angstrom": {"Al": [[5.35, 10.35, 8.28], [5.53, 8.97, 5.44], [2.91, 10.13, 3.41], [7.13, 6.52, 6.09], [4.94, 6.16, 4.1], [2.4, 1.64, 5.1], [2.83, 1.82, 8.08], [9.55, 0.7, 0.73]], "Hf": [[5.63, 0.54, 3.74], [9.14, 8.4, 5.12], [4.06, 7.07, 7.62], [0.91, 4.48, 3.4], [8.02, 0.73, 6.23], [3.31, 0.75, 0.16], [3.62, 2.94, 2.56], [9.04, 3.31, 8.91], [6.51, 2.76, 0.8], [1.0, 3.2, 0.23], [5.57, 3.28, 5.09], [9.51, 4.4, 6.04], [6.73, 10.24, 0.55], [7.5, 8.34, 8.57], [6.15, 4.45, 8.01], [3.62, 5.37, 10.72], [1.11, 9.92, 6.31], [1.79, 6.75, 5.63]], "O": [[9.65, 10.29, 5.8], [6.99, 1.85, 4.86], [6.94, 0.16, 7.74], [1.55, 6.44, 3.5], [9.05, 8.3, 3.21], [7.89, 8.14, 6.67], [2.32, 7.03, 0.92], [1.82, 4.63, 9.72], [2.61, 3.44, 7.44], [5.61, 2.38, 2.71], [4.28, 4.42, 3.94], [8.2, 6.81, 9.47], [7.82, 1.18, 0.33], [9.7, 3.46, 4.17], [6.45, 4.9, 5.79], [9.09, 9.35, 9.11], [5.1, 6.47, 0.6], [6.12, 6.62, 7.66], [8.22, 4.76, 7.64], [7.48, 5.37, 0.71], [2.48, 8.45, 6.65], [1.93, 2.92, 3.99], [2.9, 9.58, 0.09], [3.28, 7.39, 9.44], [7.07, 3.39, 9.54], [0.6, 10.19, 8.15], [0.59, 5.09, 5.37], [7.93, 3.23, 2.1], [10.07, 2.22, 10.31], [5.33, 1.04, 0.27], [6.25, 10.12, 2.37], [1.99, 8.88, 2.71], [6.0, 9.31, 9.62], [3.74, 0.6, 2.41], [6.05, 7.38, 4.96], [1.74, 0.12, 4.49], [0.3, 8.13, 5.49], [2.08, 1.04, 6.7], [0.76, 8.22, 9.84], [4.02, 0.64, 8.71], [4.56, 3.68, 0.71], [9.55, 7.02, 0.98], [6.85, 10.09, 5.07], [4.43, 5.18, 8.84], [10.51, 3.79, 1.89], [1.96, 6.02, 7.51], [7.13, 7.87, 1.33], [8.95, 2.39, 6.98], [5.35, 2.96, 7.04], [0.04, 4.11, 7.78], [0.15, 10.57, 0.0], [2.11, 1.95, 9.67], [8.72, 9.73, 1.05], [6.27, 5.8, 2.95], [2.29, 4.49, 1.73], [8.8, 6.22, 5.41], [5.06, 8.96, 7.17], [9.78, 1.34, 2.36], [9.74, 4.78, 10.17], [3.97, 7.18, 3.04], [3.8, 6.37, 5.69], [4.32, 9.79, 4.46], [2.15, 2.01, 1.34], [4.11, 1.82, 4.74]], "Si": [[10.67, 9.6, 9.48], [8.71, 8.23, 1.67], [2.5, 7.38, 2.53], [9.35, 2.85, 2.66], [8.81, 5.97, 10.69], [1.62, 4.53, 8.06], [2.26, 8.17, 10.42], [6.42, 6.36, 1.49]]}}, "density": {"method": "The volume that VASP's r²SCAN+rVV10 gave after the learned potential's quench.", "known_error": "It was 4% from the measured density (root mean square) in 45 oxide glasses and dense films.", "g_per_cm3": 6.28}, "thermal_conductivity": {"method": "Calculated by the harmonic theory of Allen and Feldman, in r²SCAN+rVV10 without spin, by our plane-wave PAW DFT code. That relaxed the cell's atoms again at its volume, to 0.003 eV/Å, and found its force constants by perturbation theory, at 500 eV and Γ. They were interpolated to 4×4×4 wavevectors, with the long-ranged forces of the Born charges. A mode's diffusivity sums its couplings to the others by the heat flux, and we gave that sum's delta function a Gaussian's standard deviation of 1.3 meV, which is four spacings of the lower half of the modes. The modes have Bose–Einstein statistics, and the structure is frozen at every temperature. Anharmonicity, the long free paths of sound waves, any electrons' heat and a film's interfaces are left out.", "known_error": "It usually reads low, and it failed its check on films. For about 55 bulk oxide glasses at room temperature, it gave a median 0.8 of the measured value, and 0.65 to 1.1 for eight in ten. About a quarter of those were measured as diffusivities, which we multiplied by our own heat capacities. For 19 oxide and nitride films the median was 0.8 too, but that range was 0.5 to 1.6, and it predicted the changes between one laboratory's films no better than assuming none. In–Zn and In–Ga–Zn oxides read 0.45 to 0.75, and no oxide of Hf or Zr could be checked. Other temperatures are nearly unchecked, and the cold values can be much lower still, as Si₃N₄'s was at 100 K.", "at_300_k_w_per_m_k": 0.743, "along_x_y_and_z_at_300_k_w_per_m_k": [0.701, 0.744, 0.785], "by_temperature_w_per_m_k": {"100 K": 0.361, "150 K": 0.502, "200 K": 0.608, "250 K": 0.686, "300 K": 0.743, "400 K": 0.818, "500 K": 0.861, "600 K": 0.888}}, "dielectric_response": {"method": "Perturbation theory in r²SCAN+rVV10 by our DFT code, on a shifted 2×2×2 mesh, with the ions' part from the harmonic modes at Γ. One soft mode can dominate that part in a cell.", "known_error": "These weren't themselves checked against measurements. In 356 oxide cells both constants were a median 2% above those of a method in VASP, whose static constant erred by about 25% against measured oxides. That one was 1.6 to 1.8 times too high for five of nine films with much La or Zr, and only 0.4 to 0.6 of the four highest measured constants, those of Nb₂O₅, SrTa₂O₆, LaLuO₃ and a bismuth borate.", "electronic_dielectric_constant": 3.4, "static_dielectric_constant": 11.6, "mean_born_charges_e": {"Al": 2.88, "Hf": 4.65, "O": -2.1, "Si": 3.5}}, "run_times": ["r²SCAN+rVV10 relaxation, perturbation theory with a field and Allen–Feldman sums in our DFT code (98 atoms): 710 s on 16 vCPUs (AMD EPYC)."]}